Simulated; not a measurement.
{"property": "migration barrier of a dopant or an impurity", "host": "GeO2", "host_structure": "α-quartz", "guest": "Ta", "defect": "interstitial Ta", "charge": 2, "unpaired_electrons": 1, "choice_of_charge": "A rough first look in r²SCAN tried the charges +5, +4, +3 and +2. This one was taken as the lowest of those over part of the gap. It needn't be the stable one at a given Fermi level.", "definition": "The highest point of the lowest path that was found on which the guest can travel without end in at least one direction, counted from the defect's lowest form (a form is a relaxed local minimum), at a fixed charge and spin. As for diffusion in equilibrium, the path needn't pass through that form, though a guest that starts there has to get out of it first. The guest may take a host atom's site while that atom stays beside it (within 3.3 Å for the lowest form, unless the path has a lower one, and about 4.7 Å on the way, or 0.3 Å more in the larger cell). It leaves out the energy to form the defect, and any trapping at others.", "method": "Plane-wave PAW DFT in our DFT code, on the host's r²SCAN lattice, with the supercell fixed and all atoms free. Forms were relaxed from many starts and joined by climbing-image elastic bands, in r²SCAN at 420 eV, in 72 sites with one mean-value k-point. The search then went on from its low forms and hops in 243 sites with the Γ point. In all it took 265 relaxations and 267 bands in r²SCAN. r²SCAN's barrier is from single points on the deciding structures, at 520 eV with one mean-value k-point. HSE06's adds to each of those the change from r²SCAN to HSE06 in the 72-site cell, where both relaxed the forms and the bands. HSE06 had no search of its own. The number of unpaired electrons was held, and a path on which it changes could be lower. A charged cell has a uniform background, and no correction, which would nearly cancel in a barrier. There is no zero-point, thermal, spin–orbit or added dispersion term.", "known_errors": "Against measured barriers of interstitials, r²SCAN missed 13 in covalent semiconductors, mostly silicon, by 0.11 eV on average (at worst 0.75 too low); 5 of H, Li and He in TiO₂, SnO₂ and In₂O₃ by 0.42 eV on average (at worst 1.15 too low); and 10 loosely measured ones, most in nitrides, by 0.43 eV on average (at worst 1.15 too low). HSE06 did about as well. None was of a halogen or in HfO₂, ZrO₂ or Al₂O₃, and a measured barrier can include trapping or be along a harder direction. The search can miss a lower form or path. A second one, with other random starts and twice the effort, moved 3 of 97 barriers by over 0.1 eV. VASP, on the same structures, came within 0.02 eV of 18 r²SCAN barriers of closed-shell defects in hosts with a gap, on average, and 0.11 at worst.", "doubts": ["Some of these results are doubtful; see the notes after them."], "migration_barrier_eV": {"r2SCAN": 0.91, "HSE06": 0.88}, "r2SCAN_barrier_is_for_travel": "along [0 0 1]", "directions": {"about": "These are r²SCAN's as relaxed, and those by extent count from form A. Directions and planes are in the conventional cell, and stand for their equivalents, which together may span more dimensions than one path does. All but the lowest had a lighter search, and so are upper bounds.", "r2SCAN_barriers_by_extent_of_travel_eV": {"along [0 0 1]": 0.92}, "if_it_never_rests_on_a_host_site": {"r2SCAN_barrier_eV": 1.43, "from_a_form_whose_r2SCAN_energy_is_eV": 0.07, "which_is": "Ta between the sites. Nearest to the guest are 5 O at 1.81 to 2.04 Å."}}, "path": {"about": "Structures and energies here are r²SCAN's as relaxed, before the final single points, and energies count from form A. A letter stands for all of a form's copies by symmetry, and a hop may be taken either way. Up to five of the lowest forms are listed, with those on the path. Other atoms than those named may lie well off their sites.", "forms": {"A": {"r2SCAN_energy_eV": 0.0, "is": "Ta on a site of Ge, with a displaced Ge atom 3.0 Å from it. Nearest to the guest are 4 O at 1.83 to 1.87 Å."}, "B": {"r2SCAN_energy_eV": 0.07, "is": "Ta between the sites. Nearest to the guest are 5 O at 1.81 to 2.04 Å."}, "C": {"r2SCAN_energy_eV": 0.2, "is": "Ta between the sites, with a displaced Ge atom 3.4 Å from it. Nearest to the guest are 5 O at 1.81 to 2.06 Å."}, "D": {"r2SCAN_energy_eV": 0.27, "is": "Ta between the sites. Nearest to the guest are 4 O at 1.81 to 2.01 Å and 1 O at 2.23 Å."}, "E": {"r2SCAN_energy_eV": 0.31, "is": "Ta between the sites. Nearest to the guest are 4 O at 1.85 to 2.01 Å and 2 O at 2.23 to 2.31 Å."}, "F": {"r2SCAN_energy_eV": 0.42, "is": "Ta between the sites. Nearest to the guest are 6 O at 1.86 to 2.21 Å."}, "G": {"r2SCAN_energy_eV": 0.56, "is": "Ta between the sites, with a displaced Ge atom 3.2 Å from it. Nearest to the guest are 5 O at 1.80 to 2.25 Å."}, "H": {"r2SCAN_energy_eV": 0.57, "is": "Ta on a site of Ge, with a displaced Ge atom 2.7 Å from it. Nearest to the guest are 4 O at 1.85 to 1.90 Å."}, "I": {"r2SCAN_energy_eV": 0.57, "is": "Ta between the sites, with a displaced Ge atom 2.9 Å from it. Nearest to the guest are 3 O at 1.84 to 1.88 Å and 1 O at 2.12 Å."}, "J": {"r2SCAN_energy_eV": 0.69, "is": "Ta on a site of Ge, with a displaced Ge atom 2.9 Å from it. Nearest to the guest are 4 O at 1.84 to 1.90 Å."}, "K": {"r2SCAN_energy_eV": 0.78, "is": "Ta between the sites, with a displaced Ge atom 3.0 Å from it. Nearest to the guest are 3 O at 1.82 to 1.90 Å and 1 O at 2.12 Å."}}, "hops": [{"hop": 1, "between": ["F", "B"], "largest_moves": "Ge by 2.0 Å, Ge by 1.1 Å and O by 1.0 Å", "r2SCAN_energies_along_it_eV": [0.42, 0.81, 0.56, 0.47, 0.39, 0.27, 0.19, 0.07]}, {"hop": 2, "between": ["E", "F"], "largest_moves": "Ge by 0.8 Å", "r2SCAN_energies_along_it_eV": [0.31, 0.34, 0.52, 0.48, 0.42]}, {"hop": 3, "between": ["E", "B"], "largest_moves": "O by 0.7 Å and Ta by 0.5 Å", "r2SCAN_energies_along_it_eV": [0.31, 0.61, 0.21, 0.12, 0.07]}, {"hop": 4, "between": ["C", "B"], "largest_moves": "Ge by 1.4 Å", "r2SCAN_energies_along_it_eV": [0.2, 0.41, 0.47, 0.64, 0.19, 0.07]}, {"hop": 5, "between": ["C", "G"], "largest_moves": "O by 0.5 Å", "r2SCAN_energies_along_it_eV": [0.2, 0.22, 0.34, 0.64, 0.56]}, {"hop": 6, "between": ["K", "G"], "largest_moves": "O by 0.7 Å, O by 0.7 Å and Ge by 0.6 Å", "r2SCAN_energies_along_it_eV": [0.78, 0.83, 0.74, 0.59, 0.56]}, {"hop": 7, "between": ["K", "I"], "largest_moves": "Ge by 1.7 Å", "r2SCAN_energies_along_it_eV": [0.78, 0.78, 0.75, 0.68, 0.57]}, {"hop": 8, "between": ["H", "I"], "largest_moves": "Ta by 1.3 Å and Ge by 1.1 Å", "r2SCAN_energies_along_it_eV": [0.57, 0.75, 0.74, 0.77, 0.64, 0.57]}, {"hop": 9, "between": ["H", "J"], "largest_moves": "Ge by 1.5 Å", "r2SCAN_energies_along_it_eV": [0.57, 0.75, 0.75, 0.79, 0.72, 0.69]}, {"hop": 10, "between": ["J", "J"], "largest_moves": "Ge by 2.6 Å", "r2SCAN_energies_along_it_eV": [0.69, 0.79, 0.84, 0.82, 0.84, 0.92, 0.79, 0.69], "is_the_highest": true, "its_moments_or_occupations_change_on_the_way": true}], "a_sequence_of_hops_that_repeats": [1, 2, 3, 4, 5, 6, 7, 8, 9, 10, 9, 8, 7, 6, 5, 4], "at_the_highest_saddle": "Nearest to the guest are 4 O at 1.84 to 1.89 Å.", "r2SCAN_top_of_the_lowest_path_found_that_passes_through_A_as_relaxed_eV": 1.31}, "r2SCAN_as_relaxed_by_sites_in_the_supercell_eV": {"72": 0.92, "243": 0.92, "72, for the larger cell's form and saddle": 0.81}, "structures": {"about": "The cells are the host's r²SCAN ones. The atoms are those within 4.5 Å of the guest, in Å from it, as r²SCAN relaxed them. The saddle needn't lie beside the lowest form.", "space_group": "P3_121 (152)", "conventional_cell_ang": [[4.986, 0.0, 0.0], [-2.493, 4.318, 0.0], [0.0, 0.0, 5.677]], "supercell_ang": [[-7.48, 12.955, 0.0], [-7.48, -12.955, 0.0], [0.0, 8.637, 17.032]], "lowest_form": ["Ta 0.00 0.00 0.00", "O -1.11 1.12 -0.94", "O -1.01 -1.41 0.62", "O 1.09 0.64 1.35", "O 1.05 -0.51 -1.45", "Ge -0.86 0.78 -2.81", "O -1.57 1.80 2.21", "Ge -0.86 -2.55 1.98", "Ge 1.78 2.18 1.87", "Ge 1.76 -2.04 -2.04", "O 1.54 -2.96 -0.58", "O -1.63 -1.86 -2.46", "O 1.55 3.11 0.41", "O 0.60 2.19 -2.78", "O 0.84 -2.63 2.36", "O -3.82 0.49 1.21", "O -1.67 -1.78 3.30", "O -3.86 -0.40 -1.50", "Ge -3.24 2.06 1.71", "O 4.03 -1.23 0.41", "O 1.02 -0.35 4.15", "O 4.03 1.38 -0.60", "Ge -3.31 -1.99 -1.96", "O 0.87 2.79 3.21", "O 0.87 -2.65 -3.40", "Ge -0.79 2.47 3.65", "O -1.44 -4.04 1.33"], "highest_saddle": ["Ta 0.00 0.00 0.00", "O -0.72 -1.57 -0.64", "O 1.71 -0.16 0.67", "O -0.95 0.42 1.55", "O 0.02 1.09 -1.54", "Ge -1.70 2.56 0.31", "O 2.25 -0.35 -2.29", "Ge 2.53 0.62 2.06", "Ge -1.87 -1.91 -1.97", "O -0.90 -2.17 2.41", "Ge 0.81 2.60 -1.98", "O 1.56 3.00 -0.45", "Ge -2.68 0.68 2.06", "O -3.45 0.14 0.56", "O -2.76 -0.44 -2.30", "O 1.70 2.12 2.40", "O 2.20 -2.95 -1.29", "O 1.38 -3.42 1.42", "Ge 3.28 -1.69 -1.83", "O -0.90 -2.20 -3.36", "O 2.25 -0.39 3.44", "Ge -0.26 -3.72 1.95", "O 1.88 2.26 -3.29", "O -1.01 0.88 -4.22", "O -2.91 -0.45 3.36", "O 4.13 0.90 1.47", "O -2.92 -3.13 -1.33", "Ge 2.40 0.64 -3.74"]}, "notes_on_the_results": {"doubts": ["In r²SCAN a form with the displaced host atom further from the guest, or the host further rearranged, lies up to 0.3 eV below the lowest compact form. It isn't the zero here, so the barrier may be too low by that much, or the defect may break up before it travels."]}, "warnings_in_any_run_including_those_set_aside": {"cutoff_below_recommended": "The cutoff of 420 eV is below the recommended 500 eV.", "changed_orbitals": "An atom's p, d or f electrons moved to other orbitals or atoms between two SCF runs.", "changed_spin": "The magnetic moment of an atom or the cell changed by 0.1 Bohr magnetons between two SCF runs.", "lost_moment": "An atom or the cell lost its initial magnetic moment.", "neb_electronic_states": "The barrier may be based on energies from two different electronic states.", "neb_end_point": "The first end point is at least 0.302 eV higher than another geometry on the same side of the energy maximum, so the barrier from this end point is underestimated.", "barrier_in_doubt": "The path is highest at an end point, so it has no barrier, to the accuracy of force_tolerance."}, "run_times": ["a first look at one charge, with several r²SCAN relaxations side by side, in our DFT code (73 atoms): 775 s on 16 vCPUs (AMD EPYC).", "a stretch of the search, which is many r²SCAN relaxations and elastic bands, in our DFT code, 17 runs (73 to 244 atoms): 1,215 to 7,508 s each on 16 vCPUs (AMD EPYC).", "r²SCAN single point, in our DFT code, 2 runs (73 atoms): 16 s each on 16 vCPUs (AMD EPYC).", "r²SCAN single point, at the higher cutoff and on the finer mesh, in our DFT code, 5 runs (244 atoms): 138 to 218 s each on 16 vCPUs (AMD EPYC).", "relaxations in r²SCAN and then in HSE06, in our DFT code, 2 runs (73 atoms): 154 to 186 s each on 16 vCPUs (AMD EPYC).", "elastic bands in r²SCAN and then in HSE06, with their ends' relaxations, in our DFT code, 3 runs (73 atoms): 1,123 to 1,454 s each on 16 vCPUs (AMD EPYC).", "HSE06 single point, in our DFT code (73 atoms): 98 s on 16 vCPUs (AMD EPYC)."]}